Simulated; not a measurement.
{"formula": "Dy2O3", "space_group": "Ia-3", "property": "relaxed structure and ground state", "method": {"name": "revPBE+D3", "program": "our DFT code", "in_general": "The crystal is relaxed with density functional theory in our DFT code, a plane-wave PAW code, using revPBE+D3, with spin. That is revPBE, a GGA functional, with the D3(BJ) correction for dispersion forces. DFT starts from a learned potential's guess (PET-MAD or PET-OMat) where that lies near the starting structure, and from the starting structure too where the guess goes far. A few collinear magnetic orders are tried wherever a moment survives, and the relaxation keeps the starting symmetry unless such an order lowers it. All this is at 0 K, for perfectly ordered crystals, without zero-point energy, spin–orbit coupling or a Hubbard U.", "caveats": ["Holding 4f in the core can leave false steps in formation energy against La and Lu, which keep it in the valence. We haven't measured them in revPBE+D3. A frozen 4f shell overstates the lanthanides' contraction. In our r²SCAN tests against measured cells, insulators' volumes were typically 2% too large with Pr or Nd and 1 to 2% too small with Dy to Tm, against 0.5% too large with Y, La or Lu.", "Our PAW files hold the 4f electrons of Dy in the core, as those of a trivalent ion, so its 4f moments and levels are left out unless a method treats that shell by name."]}, "notes": ["Dy is calculated as trivalent, with its 4f electrons held in the core, so their moment and levels are left out. Its PAW file is pslibrary's, regenerated by Quantum ESPRESSO 7.5's atomic code with an added f projector that was set by agreement with VASP.", "Holding 4f in the core can leave false steps in formation energy against La and Lu, which keep it in the valence. We haven't measured them in revPBE+D3. A frozen 4f shell overstates the lanthanides' contraction. In our r²SCAN tests against measured cells, insulators' volumes were typically 2% too large with Pr or Nd and 1 to 2% too small with Dy to Tm, against 0.5% too large with Y, La or Lu."], "values": {"volume_Å3_per_atom": 14.94, "density_g_per_cm3": 8.29, "formation_energy_eV_per_atom": -3.57, "band_gap_eV": 4.13, "least_direct_gap_eV": 4.16, "magnetic_order_without_4f_moments": "none"}, "structure": {"cell": {"a": 10.611}, "sites": [["Dy", "8a", 0, 0, 0], ["Dy", "24d", 0.2823, 0, 0.25], ["O", "48e", 0.0983, 0.1418, 0.6292]], "relaxed_in": "revPBE+D3", "starting_structure": "a calculated one from the Materials Project", "before_relaxation": {"space_group": "Ia-3", "cell": {"a": 10.665}, "sites": [["Dy", "8a", 0, 0, 0], ["Dy", "24d", 0.2821, 0, 0.25], ["O", "48e", 0.0989, 0.1411, 0.6293]]}}, "notes_on_the_results": {"notes": ["Relaxed Dy₂O₃: space group Ia-3, 40 atoms in the primitive cell, 14.94 Å³ per atom, 8.29 g/cm³", "Neighbours: Dy1 has 6 O at 2.29 Å [DyO₆ octahedron, angles 80 to 100°]. Dy2 has 6 O (2 at 2.25, 2 at 2.26 and 2 at 2.35 Å). O has 4 Dy at 2.25 to 2.35 Å. The shortest Dy–Dy distance is 3.52 Å.", "Formation energy: −3.570 eV per atom, from hcp Dy (space group P6_3/mmc) and O₂ molecules.", "Magnetism: no moments survive from a start with parallel spins. Dy's 4f moment is left out, since its 4f electrons are held in the core.", "Band gap (revPBE+D3): 4.13 eV, indirect, from a point near k = (0.4, 0, 0) to Γ. At their nearest, the two edges' k-points lie 0.24 Å⁻¹ apart. The least direct gap is 4.16 eV, at Γ. Here k is in the reciprocal axes of the conventional cell."]}, "run_times": {"this_calculation": ["The learned potential PET-OMat, first guess at the structure, which DFT may not use (40 atoms): 10 s on 4 vCPUs (Intel Xeon).", "Our DFT code, revPBE+D3 single point, 2 runs (40 atoms): 14 s (4×4×4 k-mesh) and 24 s (3×3×3 k-mesh, spin-polarised) on 4 vCPUs (AMD EPYC).", "Our DFT code, revPBE+D3 relaxation (40 atoms, 3×3×3 k-mesh, 6 steps): 18 s on 16 vCPUs (AMD EPYC).", "Our DFT code, revPBE+D3 single point with band energies (40 atoms, 3×3×3 k-mesh, bands at 26 k-points): 14 s on 16 vCPUs (AMD EPYC).", "Our DFT code, revPBE+D3 single point with band energies (40 atoms, 3×3×3 k-mesh, bands at 12 k-points): 22 s on 4 vCPUs (AMD EPYC).", "s-dftd3, D3 dispersion energies at several volumes (40 atoms): 2 s on 4 vCPUs (Intel Xeon).", "Together these used 13 vCPU-minutes."]}}